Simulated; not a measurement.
{"formula": "Mg2Pd5Au2", "space_group": "C2/m", "property": "Bader charges", "method": {"name": "r²SCAN, with Bader's analysis of the density", "program": "our DFT code", "known_error": "In our tests on over 100 crystals, our DFT code's and VASP's mean charges of an element differed by 0.01 e in the median, and by about 0.3 e at most, in perchlorates, where our DFT code's match a calculation with all the electrons."}, "notes": ["Sites are numbered by element in the order of the structure's list, and are given only where an element's atoms differ by 0.05 e or more.", "A Bader charge is not an oxidation state: in a salt it's usually smaller, and in an alloy it also counts how the atoms share the space.", "Our own script averages the atoms' charges, and gives any maximum of the density on a bond between two like atoms of a non-metal or metalloid to those atoms.", "Electrons between the atoms, as in an electride, count as an atom's unless the density has a maximum there.", "The values leave out spin–orbit coupling."], "values": {"mean_charges_e": {"Mg": 1.62, "Pd": -0.38, "Au": -0.66}, "charges_of_unlike_sites_e": {"Pd1": -0.25, "Pd2": -0.38, "Pd3": -0.45}, "mean_basin_volumes_Å3": {"Mg": 5.5, "Pd": 17.6, "Au": 21.5}}, "structure": {"cell": {"a": 12.012, "b": 4, "c": 6.219, "beta": 107.97}, "sites": [["Mg", "4i", 0.1236, 0, 0.6852], ["Pd", "2a", 0, 0, 0], ["Pd", "4i", 0.2215, 0, 0.3301], ["Pd", "4i", 0.3356, 0, 0.0017], ["Au", "4i", 0.4431, 0, 0.6632]], "relaxed_in": "r²SCAN", "starting_structure": "a calculated one from the Alexandria database"}, "ground_state": {"method": "r²SCAN", "program": "our DFT code", "energy_above_hull_meV_per_atom": 41, "magnetic_order": "none"}, "run_times": {"this_property": ["Our DFT code, r²SCAN single point with Bader charges (9 atoms, 672 k-points): 17 s on 16 vCPUs (AMD EPYC)."]}}